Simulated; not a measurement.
{"formula": "LaPd8Cu4", "space_group": "I4/mmm", "property": "orbital make-up of the electronic states", "method": {"name": "r²SCAN, with Löwdin's projections of the states", "program": "our DFT code", "known_error": "In our tests on 61 crystals, our DFT code and VASP agreed within 0.05 eV on a centre and 1 point on a share nine times in ten, but another choice of orbitals often changes a share by 10 to 60% of itself, and typically moves a centre by 0.1 eV, or by 0.3 for an early metal's d and 0.7 for a metal's p."}, "notes": ["Our DFT code projects the states on free atoms' orbitals, made orthogonal by Löwdin's method, and our own script averages over energy, so counts and shares are approximate.", "A shell's centre is the mean energy of the middle 80% of its filled states, over all its element's atoms, and its marks are the means around their 10% and 90% points. Its count includes its share of the bonds, so a formally empty shell has one too.", "Energies are from the Fermi level, and states are counted down to −12 eV, or −17 for La 5d. A shell may have gaps between its marks, so its centre is a mean and needn't be a level. Weight in a distant band can pull a mark far out, and the centre too.", "Densities of states are of both spins, and are converged to about 5%, except beside narrow peaks and in dips. Those at the Fermi level are averaged over about 0.1 eV, so beside a steep edge they take in its tail.", "The rest of the states lies in shells that aren't named, such as most elements' outer s, or in no orbital, as between the atoms. Most metals' empty p shells aren't projected on, so their neighbours' counts and shares take in part of that weight.", "The d shell of La is wide enough to take in part of the neighbours' states, so its weight in the filled states and at the Fermi level can be too high.", "The f shell of La is empty in the free atom, so its count is mixed in from other states, and its weight in the filled states and at the Fermi level depends much on the projection."], "values": {"filled_shells": {"La 5d": {"electrons_per_atom": 2.0, "centre_eV": -2.91, "lower_mark_eV": -4.9, "upper_mark_eV": -0.8}, "La 4f": {"electrons_per_atom": 0.2, "centre_eV": -2.04, "lower_mark_eV": -4.0, "upper_mark_eV": -0.7}, "Pd 4d": {"electrons_per_atom": 9.4, "centre_eV": -2.44, "lower_mark_eV": -4.3, "upper_mark_eV": -0.6}, "Cu 3d": {"electrons_per_atom": 9.8, "centre_eV": -2.35, "lower_mark_eV": -3.9, "upper_mark_eV": -0.9}}, "states_at_the_fermi_level_per_eV_per_atom": 0.37, "mean_states_per_eV_per_atom_in_ranges_from_the_fermi_level": {"−1.5 to 0 eV": 1.79, "−0.3 to 0 eV": 0.84, "0 to 0.3 eV": 0.29, "0 to 1.5 eV": 0.31}, "shares_at_the_fermi_level_percent": {"Pd 4d": 55, "Cu 3d": 9, "La 5d": 6, "the rest": 29}, "states_at_the_fermi_level_per_eV_per_atom_of_its_element": {"La 5d": 0.31, "La 4f": 0.015, "Pd 4d": 0.33, "Cu 3d": 0.11}}, "structure": {"cell": {"a": 8.898, "c": 4.999}, "sites": [["La", "2a", 0, 0, 0], ["Pd", "8i", 0.3482, 0, 0], ["Pd", "8j", 0.279, 0.5, 0], ["Cu", "8f", 0.25, 0.25, 0.25]], "relaxed_in": "r²SCAN", "starting_structure": "a calculated one from the Open Quantum Materials Database"}, "ground_state": {"method": "r²SCAN", "program": "our DFT code", "energy_above_hull_meV_per_atom": 0, "magnetic_order": "none"}, "notes_on_the_results": {"notes": ["Within 1.5 eV of the Fermi level the density of states, per eV and atom and averaged over about 0.1 eV, is highest (2.45) at −0.90 eV. Within 1.5 eV of the Fermi level it is lowest (0.27) at +0.30 eV."]}, "run_times": {"this_property": ["Our DFT code, r²SCAN single point with density of states (13 atoms, 8×8×8 k-mesh, 15×15×15 k-mesh for the density of states): 48 s on 16 vCPUs (AMD EPYC)."]}}